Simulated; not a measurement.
{"formula": "CsYZnSe3", "space_group": "Cmcm", "property": "the band gap in LAK, TASK, mTASK or HLE17, semilocal stand-ins for a hybrid", "method": {"name": "a meta-GGA made for gaps, starting from the crystal as relaxed in r²SCAN+rVV10", "program": "VASP 6.6.1", "settings": {"functional": "LAK"}, "run_in": "LAK", "in_general": "Each meta-GGA is self-consistent on the ground state's structure and magnetic order, without spin–orbit coupling. In our tests against measured gaps, mean errors for s–p semiconductors and wide-gap insulators were: TASK +0.1 and −0.5 eV, mTASK +0.4 and +0.5, LAK −0.2 and −2.4, HLE17 −0.3 and −1.7, and r²SCAN −0.6 and −2.5. All were low for oxides with empty d shells, and TASK averaged −0.7 in oxides and fluorides. VASP gives the levels, and our own scripts find the band edges. Any check in GPAW calls Libxc through a wrapper of our own for LAK and HLE17, and makes some of its PAW files afresh."}, "structure": {"cell": {"a": 4.129, "b": 15.784, "c": 10.908}, "sites": [["Cs", "4c", 0, 0.2589, 0.25], ["Y", "4a", 0, 0, 0], ["Zn", "4c", 0, 0.5409, 0.25], ["Se", "4c", 0, 0.946, 0.25], ["Se", "8f", 0, 0.3807, 0.5587]], "relaxed_in": "r²SCAN+rVV10", "starting_structure": "a measured one from the Crystallography Open Database"}, "values": {"band_gap_in_LAK_in_eV": 2.76, "excess_of_the_least_direct_gap_over_the_band_gap_in_LAK_in_eV": 0.09}, "notes_on_the_results": {"notes": ["Band gap in LAK, by VASP, on the structure that r²SCAN+rVV10 gave: 2.76 eV, indirect, from Γ to the zone-boundary point k = (0, 1, 0). The least direct gap is 2.85 eV, at the zone-boundary point k = (0, 1, 0). Here k is in the reciprocal axes of the conventional cell.", "Band gap in r²SCAN+rVV10 itself, by our DFT code in the ground state: 2.55 eV, indirect, from Γ to the zone-boundary point k = (0, 1, 0)."]}, "run_times": {"this_calculation": ["VASP, LAK ground state and band-edge search (12 atoms, 48 k-points): 4.1 min on 16 vCPUs (Intel Xeon)."]}}